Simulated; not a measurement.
{"material": "amorphous Fe₆₇B₁₉Nb₇Ti₇", "nominal_atomic_percent": {"B": 19.0, "Fe": 67.0, "Nb": 7.0, "Ti": 7.0}, "how_its_cells_were_made": "The learned potential PET-OMat-S 1.0 cooled 4 melts of about 100 atoms (starting temperature 2400 to 2700 K) at 66 to 74 K/ps, with its pressure corrected to DFT's, to 45% of their starting temperature, and then to 300 K in a few ps. VASP, in r²SCAN at one k-point, with collinear spin from a ferromagnetic start, then relaxed each glass's atoms and volume at 0 K. So fast a quench leaves more disorder than a real glass has, and the composition may really crystallise or unmix.", "cell": "Number 4 of 4. One cell's values scatter about the glass's.", "atoms_in_the_cell": {"B": 19, "Fe": 67, "Nb": 7, "Ti": 7}, "structure": {"method": "A learned potential's quench, relaxed in r²SCAN by VASP.", "cubic_cell_side_angstrom": 10.435, "positions_angstrom": {"B": [[1.94, 7.44, 1.15], [0.11, 5.77, 3.85], [4.79, 8.83, 7.19], [2.36, 0.22, 5.69], [5.07, 5.43, 2.67], [7.84, 6.06, 8.28], [6.69, 6.32, 2.97], [7.78, 0.77, 8.28], [7.03, 6.48, 9.89], [3.69, 7.86, 0.71], [1.02, 1.89, 3.16], [10.18, 8.24, 8.15], [5.73, 3.41, 0.11], [7.37, 6.4, 4.64], [3.28, 10.3, 4.04], [3.02, 1.28, 8.92], [6.45, 3.48, 6.85], [3.9, 5.07, 8.61], [5.35, 2.14, 7.03]], "Fe": [[5.99, 8.09, 5.73], [5.37, 7.5, 1.95], [3.86, 4.33, 0.16], [1.72, 8.02, 8.04], [8.43, 7.88, 9.13], [7.04, 2.53, 8.74], [1.89, 5.46, 7.99], [5.45, 2.64, 4.93], [0.33, 7.3, 10.07], [1.4, 1.99, 10.37], [4.11, 8.45, 9.09], [4.72, 3.35, 2.26], [9.46, 1.56, 3.52], [6.72, 9.77, 1.87], [9.7, 7.67, 3.93], [2.24, 3.3, 2.04], [7.13, 1.25, 6.44], [4.31, 4.23, 6.6], [2.79, 1.95, 4.39], [10.04, 6.04, 8.0], [0.48, 3.78, 4.0], [1.72, 7.11, 3.44], [2.67, 6.66, 9.78], [7.68, 10.14, 9.98], [8.93, 10.11, 5.22], [7.08, 0.61, 3.97], [6.17, 4.8, 8.84], [9.21, 2.02, 7.31], [9.27, 1.54, 9.71], [0.29, 6.01, 1.83], [0.64, 9.12, 6.22], [9.29, 5.42, 5.38], [4.94, 6.4, 10.16], [6.14, 7.27, 8.08], [3.97, 6.74, 7.18], [6.29, 4.63, 4.09], [6.93, 9.42, 7.49], [7.1, 2.79, 2.72], [8.39, 1.1, 1.45], [6.21, 8.43, 10.26], [0.51, 1.49, 5.41], [4.85, 1.04, 2.96], [8.4, 4.27, 7.5], [4.59, 9.88, 0.93], [10.08, 9.65, 10.01], [6.51, 5.14, 1.18], [3.06, 8.75, 2.52], [3.21, 1.94, 6.82], [3.24, 5.93, 1.84], [10.34, 3.54, 8.94], [6.52, 5.57, 6.37], [3.83, 1.84, 0.37], [4.63, 2.95, 8.77], [0.31, 0.64, 1.53], [3.02, 9.89, 7.55], [2.36, 3.31, 8.66], [2.6, 0.79, 2.17], [7.82, 3.27, 0.37], [9.25, 10.01, 7.65], [5.1, 9.18, 3.61], [3.05, 8.59, 5.39], [7.33, 8.21, 3.71], [9.01, 9.68, 2.73], [8.59, 5.21, 2.9], [6.14, 1.45, 0.69], [0.42, 8.58, 1.76], [1.34, 4.75, 0.06]], "Nb": [[8.53, 7.59, 6.43], [1.37, 6.53, 5.78], [8.32, 3.1, 5.11], [2.26, 9.74, 10.33], [4.89, 0.2, 5.72], [5.2, 0.37, 8.72], [0.98, 0.82, 7.9]], "Ti": [[0.8, 3.69, 6.48], [3.23, 4.48, 4.17], [0.98, 9.95, 3.86], [10.07, 3.22, 1.55], [8.27, 7.59, 1.3], [4.57, 6.8, 4.37], [8.99, 5.33, 10.28]]}}, "density": {"method": "The volume that VASP's r²SCAN gave after the learned potential's quench.", "known_error": "Against 31 measured amorphous metals it was 3% high on average, and its root-mean-square error in a change was 9%.", "g_per_cm3": 7.21}}